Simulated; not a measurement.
{"formula": "TbPd2Ge", "space_group": "Pnma", "property": "orbital make-up of the electronic states", "method": {"name": "r²SCAN, with Löwdin's projections of the states", "program": "our DFT code", "known_error": "In our tests on 61 crystals, our DFT code and VASP agreed within 0.05 eV on a centre and 1 point on a share nine times in ten, but another choice of orbitals often changes a share by 10 to 60% of itself, and typically moves a centre by 0.1 eV, or by 0.3 for an early metal's d and 0.7 for a metal's p."}, "notes": ["Our DFT code projects the states on free atoms' orbitals, made orthogonal by Löwdin's method, and our own script averages over energy, so counts and shares are approximate.", "A shell's centre is the mean energy of the middle 80% of its filled states, over all its element's atoms, and its marks are the means around their 10% and 90% points. Its count includes its share of the bonds, so a formally empty shell has one too.", "Energies are from the Fermi level, and states are counted down to −12 eV, or −17 for Tb 5d, Ge 4s and Ge 4p. A shell may have gaps between its marks, so its centre is a mean and needn't be a level. Weight in a distant band can pull a mark far out, and the centre too.", "Densities of states are of both spins, and are converged to about 5%, except beside narrow peaks and in dips. Those at the Fermi level are averaged over about 0.1 eV, so beside a steep edge they take in its tail.", "The rest of the states lies in shells that aren't named, such as most elements' outer s, or in no orbital, as between the atoms. Most metals' empty p shells aren't projected on, so their neighbours' counts and shares take in part of that weight.", "The d shell of Tb is wide enough to take in part of the neighbours' states, so its weight in the filled states and at the Fermi level can be too high.", "The remaining notes are on the crystal's structure and ground state.", "Tb is calculated as trivalent, with its 4f electrons held in the core, so their moment and levels are left out. Its PAW file is pslibrary's, regenerated with an added f projector that was set by agreement with VASP."], "values": {"filled_shells": {"Tb 5d": {"electrons_per_atom": 2.0, "centre_eV": -2.85, "lower_mark_eV": -6.8, "upper_mark_eV": -0.5}, "Pd 4d": {"electrons_per_atom": 9.3, "centre_eV": -3.55, "lower_mark_eV": -5.1, "upper_mark_eV": -2.1}, "Ge 4s": {"electrons_per_atom": 1.3, "centre_eV": -9.45, "lower_mark_eV": -10.4, "upper_mark_eV": -4.0}, "Ge 4p": {"electrons_per_atom": 3.0, "centre_eV": -3.53, "lower_mark_eV": -5.8, "upper_mark_eV": -0.7}}, "states_at_the_fermi_level_per_eV_per_atom": 0.33, "mean_states_per_eV_per_atom_in_ranges_from_the_fermi_level": {"−1.5 to 0 eV": 0.43, "−0.3 to 0 eV": 0.3, "0 to 0.3 eV": 0.42, "0 to 1.5 eV": 0.46}, "shares_at_the_fermi_level_percent": {"Tb 5d": 32, "Ge 4p": 26, "Pd 4d": 24, "Ge 4s": 1, "the rest": 16}, "states_at_the_fermi_level_per_eV_per_atom_of_its_element": {"Tb 5d": 0.43, "Pd 4d": 0.16, "Ge 4s": 0.017, "Ge 4p": 0.35}}, "structure": {"cell": {"a": 7.395, "b": 7.06, "c": 5.59}, "sites": [["Tb", "4c", 0.0293, 0.25, 0.1471], ["Pd", "8d", 0.1812, 0.0515, 0.587], ["Ge", "4c", 0.3791, 0.25, 0.8539]], "relaxed_in": "r²SCAN", "starting_structure": "a calculated one from the Materials Project"}, "ground_state": {"method": "r²SCAN", "program": "our DFT code", "energy_above_hull_meV_per_atom": 0, "magnetic_order_without_4f_moments": "none"}, "notes_on_the_results": {"notes": ["Within 1.5 eV of the Fermi level the density of states, per eV and atom and averaged over about 0.1 eV, is highest (0.57) at −0.75 eV. Within 1.5 eV of the Fermi level it is lowest (0.29) at −0.10 eV."]}, "run_times": {"this_property": ["Our DFT code, r²SCAN single point with density of states (16 atoms, 175 k-points, 1,080-point k-mesh for the density of states): 67 s on 16 vCPUs (AMD EPYC)."]}}